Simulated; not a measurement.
{"formula": "AgInBi", "space_group": "F-43m", "property": "Bader charges", "method": {"name": "r²SCAN+rVV10, with Bader's analysis of the density", "program": "our DFT code", "known_error": "In our tests on over 100 crystals, our DFT code's and VASP's mean charges of an element differed by 0.01 e in the median, and by about 0.3 e at most, in perchlorates, where our DFT code's match a calculation with all the electrons."}, "notes": ["A Bader charge is not an oxidation state: in a salt it's usually smaller, and in an alloy it also counts how the atoms share the space.", "Our own script averages the atoms' charges, and gives any maximum of the density on a bond between two like atoms of a non-metal or metalloid to those atoms.", "Electrons between the atoms, as in an electride, count as an atom's unless the density has a maximum there.", "The values leave out spin–orbit coupling."], "values": {"mean_charges_e": {"Ag": -0.33, "In": 0.35, "Bi": -0.02}, "mean_basin_volumes_Å3": {"Ag": 21.6, "In": 25.3, "Bi": 32.2}}, "structure": {"cell": {"a": 6.814}, "sites": [["Ag", "4a", 0, 0, 0], ["In", "4c", 0.25, 0.25, 0.25], ["Bi", "4d", 0.75, 0.75, 0.75]], "relaxed_in": "r²SCAN+rVV10", "starting_structure": "a calculated one from the Alexandria database"}, "ground_state": {"method": "r²SCAN+rVV10", "program": "our DFT code", "energy_above_hull_meV_per_atom": 110, "magnetic_order": "none"}, "run_times": {"this_property": ["Our DFT code, r²SCAN+rVV10 single point with Bader charges (3 atoms, 14×14×14 k-mesh): 20 s on 4 vCPUs (Intel Xeon)."]}}